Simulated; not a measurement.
{"formula": "Tl2HgO2", "space_group": "P2_1/c", "property": "relaxed structure and formation energy", "method": {"name": "r²SCAN+rVV10", "program": "our DFT code"}, "notes": ["The values with spin–orbit coupling rest on a further run, with no atom moved. All the others leave it out. In our tests on six compounds, our DFT code and VASP differed by 0.01 eV per atom on average in the coupling's effect on the formation energy.", "The hull is built from a list of measured and predicted phases of these elements, in the same method. Most of those were relaxed by a learned potential and then loosely by DFT, which in a few left the potential's cell as it was.", "Without spin–orbit coupling, which lowers free atoms of Tl, Pb, Bi and Po, the cohesive energy is too high.", "A label such as Tl1 counts that element's sites, in the structure's order.", "The formation energy is relative to hcp Tl, solid Hg and O₂ molecules.", "The gap in r²SCAN+rVV10 is typically 20 to 30% too narrow, by our tests."], "values": {"formation_energy_eV_per_atom": -0.611, "energy_above_hull_meV_per_atom": 30, "cohesive_energy_eV_per_atom": 2.84, "band_gap_eV": 1.49, "gap_is_direct": false, "least_direct_gap_eV": 1.57, "density_g_per_cm3": 10.09, "volume_Å3_per_atom": 21.11, "magnetic_order": "none", "formation_energy_with_spin_orbit_eV_per_atom": -0.568, "band_gap_with_spin_orbit_eV": 1.44, "least_direct_gap_with_spin_orbit_eV": 1.52, "dimensions_of_bonding": 3, "is_polar": false, "nearest_neighbours_Å": {"Hg–O": 1.99, "Tl–O": 2.44}, "neighbours": {"Tl1": "3 O (1 at 2.46, 1 at 2.48 and 1 at 2.49 Å) [distorted TlO₃ trigonal pyramid]", "Tl2": "3 O (1 at 2.44 and 2 at 2.49 Å) [distorted TlO₃ trigonal pyramid]", "Hg": "2 O at 1.99 Å (180° apart)", "O1": "1 Hg at 1.99 Å and 3 Tl (1 at 2.46, 1 at 2.48 and 1 at 2.49 Å)", "O2": "1 Hg at 1.99 Å and 3 Tl (1 at 2.44 and 2 at 2.49 Å)"}, "shortest_distances_of_other_pairs_Å": {"Hg–Hg": 3.45, "Tl–Tl": 3.46, "Tl–Hg": 3.46}, "lowest_mixture_of_other_formulas": [{"formula": "Tl4O3", "space_group": "P2_1/m", "share_of_atoms": 0.467, "formation_energy_eV_per_atom": -0.764, "structure_is_from": "the Materials Project"}, {"formula": "Tl2O3", "space_group": "Ia-3", "share_of_atoms": 0.333, "formation_energy_eV_per_atom": -0.844, "structure_is_from": "the Materials Project"}, {"formula": "Hg", "share_of_atoms": 0.2}], "energy_above_that_mixture_meV_per_atom": 26}, "structure": {"cell": {"a": 10.464, "b": 6.043, "c": 6.906, "beta": 104.77}, "sites": [["Tl", "4e", 0.0936, 0.2381, 0.4649], ["Tl", "4e", 0.421, 0.2605, 0.3746], ["Hg", "4e", 0.2404, 0.7452, 0.3335], ["O", "4e", 0.0664, 0.6255, 0.352], ["O", "4e", 0.4148, 0.6372, 0.815]], "relaxed_in": "r²SCAN+rVV10", "before_relaxation": {"source": "a calculated one from the Alexandria database", "space_group": "P2_1/c", "cell": {"a": 10.669, "b": 6.486, "c": 7.395, "beta": 100.8}, "sites": [["Tl", "4e", 0.0777, 0.245, 0.4423], ["Tl", "4e", 0.4181, 0.2247, 0.3555], ["Hg", "4e", 0.2497, 0.7262, 0.351], ["O", "4e", 0.0715, 0.6222, 0.3508], ["O", "4e", 0.4271, 0.664, 0.8483]]}}, "notes_on_the_results": {"notes": ["DFT reaches this structure both by itself and after a learned potential has taken the relaxation's first steps. No distortion of lower symmetry was looked for, except any that an order of spins or orbitals brings, so the crystal may be unstable against one.", "Through its 3 O, each Tl shares an edge with 1 Tl, and corners with 4 Tl (Tl–O–Tl 88 to 122°). That count leaves out Hg.", "The crystal lies 30 meV per atom above another structure of this formula, one built by analogy with a form of K₂HgO₂, in space group C2/m. That structure has a formation energy of −0.641 eV per atom and 21.4 Å³ per atom, and is listed with 5 atoms in its primitive cell. On its own mesh of k-points, that structure's gap is 1.3 eV in r²SCAN+rVV10.", "No moments survive from a start with parallel spins.", "The band gap is indirect, from a point near k = (0.11, 0.4, −0.33) to a point near k = (0, 0.4, 0). The least direct gap lies at a point near k = (0, 0.4, 0). Here k is in the reciprocal axes of the conventional cell."], "on_the_method": {"known_error": "On compounds with a large volume per atom in our tests, it missed measured formation enthalpies by 0.06 eV per atom and volumes by 1.7% on average. Its competing phases and elements may have used any of our builds. Put on one zero, their energies agreed within 0.13 meV per atom in nine of ten, but about one magnetic run in fifty ended in another state."}}, "run_times": {"relaxation_and_ground_state": ["The learned potential PET-MAD, first guess at the structure, which DFT may not use (20 atoms): 15 s on 4 vCPUs (AMD EPYC).", "Our DFT code, r²SCAN+rVV10 single point, 4 runs (20 atoms): from 21 s (18 k-points) to 45 s (18 k-points, spin-polarised) on 4 vCPUs (Intel Xeon), summing to 2.2 min.", "Our DFT code, r²SCAN+rVV10 relaxation, 3 runs (20 atoms): from 16 s (18 k-points, 2 steps) to 47 s (24 k-points, 7 steps) on 4 vCPUs (Intel Xeon 6975P-C), summing to 89 s.", "Our DFT code, r²SCAN+rVV10 single point with band energies, 2 runs (20 atoms, 24 k-points): 28 s (bands at 25 k-points) and 33 s (bands at 77 k-points) on 4 vCPUs (Intel Xeon 6975P-C).", "Our DFT code, r²SCAN+rVV10+SOC single point with band energies (20 atoms, 18 k-points, bands at 16 k-points): 1.8 min on 4 vCPUs (Intel Xeon Platinum 8488C).", "Together these used 27 vCPU-minutes."]}}